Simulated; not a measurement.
{"material": "amorphous SiO₂/largely crystalline HfO₂ with an oxide layer of 50% Mo and 50% Tm", "family": "dipole layers between amorphous silica and largely crystalline hafnia", "design": {"dopant": "Mo", "codopant": "Tm", "share": 50}, "added_cations_1e14_per_cm2": {"Mo": 3.63, "Tm": 3.63}, "method": "Learned potentials made this structure. NEP89 quenched the two films, and PET-MAD relaxed them, and then, with every mass set to 25 u, melted the middle of the stack at 5000 K, held it at 3200 K for 4.5 ps, cooled it to 1400 K in 9 ps and then to 100 K, and relaxed it. r²SCAN in our DFT code at 500 eV (PAW, Γ point, dipole correction) then relaxed it for up to 12 steps, towards 0.12 eV/Å. Atoms tagged 0 stayed where the potentials put them, and those tagged 2 moved as one body. The undoped stacks' and crystalline oxides' values were calculated beforehand in our DFT code, with the same PAW files. A threshold shift is the vacuum step of a blank, which is the same stack with a layer of HfO₂, less this stack's. The learned potential is poor for open 4f shells, so it melted Lu in place of Tm, and only the DFT relaxation tells the two apart. There Tm is trivalent, with its 4f electrons held in the core, so their levels are left out of the gap.", "check_against_measurements": "This method missed its check: for six elements, differences between mean shifts were 0.32 V off, where 0.25 was allowed and predicting no change gives 0.44. That supports a large change's direction, and not its size. The other quantities are unchecked. No measured shift was compared for Mo. No measured shift was compared for Tm.", "limits": "There is no silicon channel, gate metal or fixed charge, and the layer was put at the interface by hand. The potentials have no explicit long-range electrostatics. PET-MAD's energies favour large dipoles more than r²SCAN's do, so it probably exaggerates differences between layers. The slab's free faces can set its gap. The melt's height is fixed by an assumed volume for each oxide, which the added thickness mostly repeats.", "note": "This is one small glass. Its step scatters from glass to glass by 0.6 to 1.2 V, depending on the layer, so only the mean of many is a prediction. A state's shares are as our DFT code divides it among the atoms, and another division would give other shares.", "caution": "Some of these results are doubtful; see the notes after them.", "zero_of_the_shifts": "The blank only adds HfO₂ to HfO₂, which should shift nothing, yet its vacuum step lies 0.26 ± 0.05 V from that of the stack with no layer, for an unknown cause. So the zero of these shifts is unsure by about that much, and those from the blank were mostly more negative than the measured ones. This layer's mean shift is negative from the blank and positive from the stack with no layer, so the calculation doesn't show which way it moves a threshold.", "threshold_shift_of_all_cells_V": {"mean": -0.023, "standard_error": 0.073, "cells": 126, "mean_from_the_stack_with_no_layer": 0.239}, "r2SCAN": {"vacuum_step_hafnia_less_silica_eV": -1.214, "slab_gap_eV": 2.625, "highest_filled_state_shares": {"O": 0.95, "Si": 0.0, "Hf": 0.03, "Tm": 0.0, "Mo": 0.01}, "lowest_empty_state_shares": {"O": 0.38, "Si": 0.0, "Hf": 0.04, "Tm": 0.0, "Mo": 0.58}, "threshold_shift_V": -0.33, "largest_force_left_eV_per_angstrom": 0.541, "dopants": {"Mo": {"effective_coordination_number": 3.88, "oxygen_bond_angstrom": 1.798, "share_of_its_oxygens_on_Si": 0.28, "share_of_its_oxygens_on_Hf": 0.5}, "Tm": {"effective_coordination_number": 5.1, "oxygen_bond_angstrom": 2.215, "share_of_its_oxygens_on_Si": 0.47, "share_of_its_oxygens_on_Hf": 0.42}}, "Si_O_Si_bridges": 42, "oxygens_on_one_Si": 13, "O_O_bonds": 0}, "structure_from_the_learned_potentials": {"cell_angstrom": [10.5, 10.5, 30.0], "elements": "O Si Si Si O O O Si O O O O O O O Si O O Si Si O O Si O O Si O O Si O Si O Si O Si O O O Si O O O O O Si Si O O O Si O O O O Si O O Si O O O O O Si O Si O Si Si Si O O O O O Hf O Hf O O Hf Hf Hf Hf Hf O O O Hf O O O O Hf O Hf O O O O O O O O O O O O O Hf O Hf Hf O Hf Hf O O O O Hf Hf O O O Hf O O Hf O Hf Hf Hf O O O Hf O O O O Hf O O O O O O O O O O Tm Mo Mo O Tm O O O O Tm O O O Tm O Mo Mo O", "tags": "11101010011010101100010010001110100001111110111101101010100001010011101011112111111121212122222122121222122212212221111121112221112222112212212111111111111111111111111111", "positions_angstrom": [[9.273, 9.784, 14.46], [7.074, 8.478, 10.361], [7.831, 9.483, 15.057], [6.634, 8.382, 7.474], [3.762, 0.993, 10.617], [3.826, 2.789, 8.789], [6.337, 9.461, 11.387], [9.465, 2.589, 8.241], [0.504, 2.255, 7.778], [6.027, 3.764, 13.572], [8.753, 5.822, 9.938], [0.215, 10.23, 7.735], [6.448, 6.978, 10.404], [9.564, 5.928, 6.054], [2.354, 9.004, 10.917], [0.152, 10.073, 6.1], [9.813, 3.039, 12.438], [7.429, 2.166, 11.847], [8.408, 1.641, 5.805], [4.251, 2.934, 7.249], [5.741, 6.997, 7.476], [3.212, 1.163, 15.357], [5.97, 5.375, 7.396], [7.142, 5.053, 6.333], [7.103, 4.706, 11.453], [5.689, 0.572, 6.067], [8.088, 7.968, 6.93], [10.138, 7.206, 8.365], [8.998, 2.023, 11.462], [10.231, 5.01, 18.717], [7.167, 5.544, 10.112], [8.391, 1.663, 7.44], [3.79, 2.651, 10.376], [6.766, 9.087, 8.916], [2.854, 0.858, 6.112], [1.548, 0.157, 5.44], [4.211, 0.313, 5.397], [1.279, 0.728, 9.968], [9.66, 7.16, 9.912], [1.531, 4.532, 16.993], [5.155, 3.115, 11.084], [6.913, 9.028, 13.815], [2.582, 3.514, 10.955], [4.683, 4.481, 6.95], [10.153, 10.404, 13.25], [1.381, 8.06, 11.88], [7.729, 8.127, 16.066], [9.268, 2.316, 9.86], [3.076, 2.492, 6.187], [6.399, 3.399, 12.053], [8.698, 8.367, 10.458], [6.43, 4.784, 8.832], [2.341, 0.433, 12.569], [9.149, 4.119, 7.845], [5.4, 4.793, 14.722], [2.651, 0.53, 7.723], [0.454, 7.151, 10.884], [9.586, 7.378, 6.831], [9.504, 0.503, 5.406], [8.792, 3.213, 5.406], [6.974, 1.133, 5.216], [4.011, 5.305, 13.87], [6.045, 9.573, 6.561], [2.444, 0.12, 10.934], [5.433, 1.809, 7.103], [8.686, 4.574, 6.351], [9.388, 0.498, 11.929], [5.731, 9.531, 12.872], [0.019, 2.802, 13.921], [1.196, 0.878, 8.356], [3.64, 2.784, 13.283], [10.424, 8.464, 5.934], [8.388, 2.738, 21.145], [7.155, 0.075, 15.984], [1.422, 2.592, 21.07], [6.401, 3.466, 17.358], [10.16, 1.247, 22.969], [3.13, 3.878, 20.642], [4.93, 5.126, 20.966], [6.561, 2.588, 19.422], [4.909, 1.328, 19.439], [10.098, 3.533, 17.148], [10.069, 4.224, 20.627], [6.634, 9.233, 20.59], [6.66, 5.026, 24.357], [0.308, 7.826, 18.861], [4.912, 8.978, 24.722], [4.727, 2.547, 21.106], [4.912, 7.61, 23.251], [1.48, 5.152, 20.499], [3.156, 3.775, 22.772], [6.66, 6.494, 22.963], [10.164, 3.775, 22.774], [10.16, 5.024, 24.36], [3.158, 1.246, 22.966], [8.284, 1.392, 19.568], [4.907, 3.729, 24.722], [1.413, 8.974, 24.723], [6.269, 5.024, 18.686], [10.159, 6.494, 22.967], [3.972, 9.922, 18.56], [1.412, 3.728, 24.734], [1.409, 0.917, 24.784], [8.41, 0.921, 24.783], [5.013, 1.994, 17.5], [8.406, 6.172, 24.781], [6.667, 3.773, 22.774], [4.911, 0.919, 24.776], [3.436, 5.014, 18.837], [4.911, 2.36, 23.25], [6.668, 9.023, 22.768], [1.151, 1.418, 19.324], [1.409, 7.609, 23.249], [1.409, 6.171, 24.781], [8.411, 7.611, 23.249], [1.551, 5.873, 18.449], [8.236, 2.688, 17.555], [4.932, 7.747, 21.102], [6.648, 0.096, 18.91], [1.371, 7.954, 21.159], [10.16, 10.271, 24.354], [3.295, 9.046, 20.662], [7.933, 0.137, 21.022], [1.025, 2.027, 17.394], [3.162, 6.495, 22.967], [6.662, 10.275, 24.353], [10.162, 9.024, 22.767], [10.013, 2.589, 19.331], [6.769, 4.154, 20.736], [8.808, 8.185, 20.739], [1.409, 2.362, 23.258], [8.412, 2.364, 23.256], [3.159, 10.271, 24.353], [8.415, 3.729, 24.733], [6.204, 7.952, 18.901], [9.685, 3.146, 15.245], [3.159, 5.024, 24.358], [6.664, 1.246, 22.964], [4.892, 10.316, 20.887], [4.912, 6.171, 24.784], [8.414, 8.978, 24.724], [4.929, 6.393, 19.425], [3.159, 9.023, 22.766], [9.961, 10.441, 19.413], [3.045, 2.298, 19.123], [4.375, 8.749, 13.132], [2.158, 6.993, 12.824], [8.372, 5.266, 20.793], [1.575, 9.84, 17.161], [5.794, 6.439, 14.996], [2.324, 7.181, 16.745], [7.01, 4.559, 15.678], [6.043, 9.394, 17.279], [7.883, 6.265, 15.463], [2.884, 8.804, 17.391], [9.159, 5.623, 16.462], [3.02, 2.925, 16.866], [8.535, 6.343, 13.921], [4.7, 4.041, 16.023], [0.365, 1.186, 13.945], [5.342, 0.61, 13.278], [3.746, 7.314, 14.445], [0.515, 9.114, 12.766], [4.183, 8.915, 16.105], [1.713, 10.191, 20.24], [2.417, 4.737, 12.625], [1.32, 3.727, 13.969], [3.622, 1.152, 13.666], [10.43, 8.796, 20.259], [3.117, 7.622, 19.081]]}, "structure_after_r2SCAN": {"cell_angstrom": [10.5, 10.5, 30.0], "elements": "O Si Si Si O O O Si O O O O O O O Si O O Si Si O O Si O O Si O O Si O Si O Si O Si O O O Si O O O O O Si Si O O O Si O O O O Si O O Si O O O O O Si O Si O Si Si Si O O O O O Hf O Hf O O Hf Hf Hf Hf Hf O O O Hf O O O O Hf O Hf O O O O O O O O O O O O O Hf O Hf Hf O Hf Hf O O O O Hf Hf O O O Hf O O Hf O Hf Hf Hf O O O Hf O O O O Hf O O O O O O O O O O Tm Mo Mo O Tm O O O O Tm O O O Tm O Mo Mo O", "tags": "11101010011010101100010010001110100001111110111101101010100001010011101011112111111121212122222122121222122212212221111121112221112222112212212111111111111111111111111111", "positions_angstrom": [[8.786, 9.354, 13.97], [7.149, 8.463, 10.338], [7.563, 8.957, 14.9], [6.634, 8.382, 7.474], [3.711, 0.797, 10.575], [3.826, 2.789, 8.789], [6.544, 9.477, 11.427], [9.465, 2.589, 8.241], [0.504, 2.255, 7.778], [5.904, 3.496, 13.487], [8.702, 5.734, 9.962], [0.215, 10.23, 7.735], [6.461, 6.992, 10.441], [9.564, 5.928, 6.054], [2.192, 8.882, 10.786], [0.152, 10.073, 6.1], [10.242, 2.724, 12.449], [7.709, 2.236, 11.954], [8.408, 1.641, 5.805], [4.251, 2.934, 7.249], [5.741, 6.997, 7.476], [3.113, 0.63, 15.145], [5.97, 5.375, 7.396], [7.142, 5.053, 6.333], [6.877, 4.664, 11.448], [5.689, 0.572, 6.067], [8.088, 7.968, 6.93], [10.138, 7.206, 8.365], [9.204, 1.909, 11.446], [9.771, 4.576, 18.628], [7.107, 5.517, 10.14], [8.391, 1.663, 7.44], [3.868, 2.454, 10.356], [6.766, 9.087, 8.916], [2.854, 0.858, 6.112], [1.548, 0.157, 5.44], [4.211, 0.313, 5.397], [1.229, 0.719, 9.952], [9.657, 7.037, 9.892], [1.156, 4.07, 17.0], [5.341, 2.666, 10.973], [6.353, 8.528, 13.848], [2.721, 3.349, 11.017], [4.683, 4.481, 6.95], [9.98, 10.032, 13.111], [1.375, 7.844, 11.788], [7.708, 7.589, 15.813], [9.342, 2.318, 9.863], [3.076, 2.492, 6.187], [6.433, 3.224, 12.009], [8.756, 8.291, 10.427], [6.43, 4.784, 8.832], [2.124, 0.357, 12.472], [9.149, 4.119, 7.845], [5.227, 4.46, 14.642], [2.651, 0.53, 7.723], [0.444, 6.891, 10.844], [9.586, 7.378, 6.831], [9.504, 0.503, 5.406], [8.792, 3.213, 5.406], [6.974, 1.133, 5.216], [3.861, 5.046, 13.797], [6.045, 9.573, 6.561], [2.338, -0.006, 10.89], [5.433, 1.809, 7.103], [8.686, 4.574, 6.351], [9.452, 0.318, 11.772], [5.701, 9.563, 12.769], [0.05, 2.292, 14.049], [1.196, 0.878, 8.356], [3.623, 2.427, 13.249], [10.424, 8.464, 5.934], [7.982, 2.286, 20.973], [6.968, -0.495, 15.915], [1.019, 2.115, 20.918], [6.026, 3.057, 17.248], [9.738, 0.796, 22.809], [2.722, 3.438, 20.49], [4.523, 4.697, 20.852], [6.149, 2.154, 19.26], [4.485, 0.91, 19.246], [9.735, 3.081, 17.07], [9.638, 3.752, 20.496], [6.211, 8.804, 20.423], [6.238, 4.575, 24.197], [-0.233, 7.368, 18.808], [4.489, 8.527, 24.562], [4.326, 2.104, 20.943], [4.489, 7.159, 23.091], [1.045, 4.681, 20.418], [2.733, 3.325, 22.611], [6.237, 6.043, 22.803], [9.741, 3.324, 22.614], [9.737, 4.574, 24.2], [2.736, 0.795, 22.806], [7.877, 0.948, 19.391], [4.485, 3.278, 24.562], [0.99, 8.524, 24.563], [5.872, 4.6, 18.59], [9.737, 6.043, 22.807], [3.571, 9.473, 18.274], [0.99, 3.277, 24.574], [0.987, 0.466, 24.624], [7.987, 0.47, 24.623], [4.613, 1.597, 17.309], [7.984, 5.722, 24.621], [6.245, 3.322, 22.614], [4.489, 0.468, 24.616], [3.019, 4.637, 18.763], [4.488, 1.909, 23.09], [6.245, 8.572, 22.608], [0.779, 0.973, 19.149], [0.987, 7.158, 23.089], [0.986, 5.72, 24.621], [7.988, 7.161, 23.089], [1.088, 5.447, 18.402], [7.85, 2.233, 17.407], [4.519, 7.317, 20.943], [6.224, -0.331, 18.73], [0.953, 7.516, 21.009], [9.738, 9.821, 24.194], [2.864, 8.607, 20.497], [7.486, -0.282, 20.856], [0.661, 1.556, 17.206], [2.739, 6.044, 22.807], [6.24, 9.824, 24.193], [9.74, 8.573, 22.607], [9.634, 2.124, 19.16], [6.346, 3.716, 20.588], [8.322, 7.753, 20.663], [0.987, 1.911, 23.098], [7.99, 1.913, 23.096], [2.737, 9.82, 24.193], [7.993, 3.278, 24.573], [5.799, 7.529, 18.721], [9.459, 2.765, 15.104], [2.736, 4.573, 24.198], [6.241, 0.795, 22.804], [4.448, 9.88, 20.671], [4.489, 5.72, 24.624], [7.991, 8.527, 24.564], [4.513, 5.959, 19.301], [2.737, 8.572, 22.606], [9.53, 9.985, 19.289], [2.643, 1.885, 18.956], [4.141, 9.111, 12.782], [2.279, 6.807, 12.647], [7.954, 4.812, 20.701], [1.203, 9.397, 16.899], [5.786, 6.064, 14.75], [1.598, 6.78, 16.804], [6.784, 4.175, 15.659], [5.609, 8.956, 17.132], [7.822, 5.76, 15.255], [2.449, 8.307, 17.16], [9.06, 5.114, 16.289], [2.61, 2.513, 16.544], [8.494, 5.734, 13.714], [4.433, 3.709, 15.888], [0.126, 0.66, 14.059], [5.536, 0.585, 13.345], [4.091, 7.198, 13.917], [0.439, 8.779, 12.742], [3.796, 8.224, 15.876], [1.305, 9.746, 20.055], [2.223, 4.279, 12.78], [1.445, 3.035, 14.371], [3.626, 0.756, 13.503], [9.96, 8.37, 20.183], [2.717, 7.221, 18.923]]}, "notes_on_the_results": {"known_limit": "Where our DFT code holds a lanthanide's 4f shell in the core, it uses pslibrary's PAW files with an added f projector. That projector was set by agreement with VASP, so a repeat in VASP isn't wholly independent. "}, "run_times": ["melt and quench of 2 cells with the learned potential PET-MAD, 64 runs (170 atoms): 2,460 to 6,256 s each on 4 vCPUs (AMD EPYC, Intel Xeon).", "r²SCAN relaxation in our DFT code, 127 runs (170 atoms): 142 to 1,276 s each on 16 vCPUs (AMD EPYC, Intel Xeon).", "HSE06 single point in our DFT code, 4 runs (170 atoms): 620 to 1,234 s each on 16 vCPUs (AMD EPYC, Intel Xeon)."]}